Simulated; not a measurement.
{"formula": "C16H20BrN", "space_group": "P2_1", "property": "orbital make-up of the electronic states", "method": {"name": "r²SCAN+rVV10, with Löwdin's projections of the states", "program": "our DFT code", "known_error": "In our tests on 61 crystals, our DFT code and VASP agreed within 0.05 eV on a centre and 1 point on a share nine times in ten, but another choice of orbitals often changes a share by 10 to 60% of itself, and typically moves a centre by 0.1 eV, or by 0.3 for an early metal's d and 0.7 for a metal's p."}, "notes": ["Our DFT code projects the states on free atoms' orbitals, made orthogonal by Löwdin's method, and our own script averages over energy, so counts and shares are approximate.", "A shell's centre is the mean energy of the middle 80% of its filled states, over all its element's atoms, and its marks are the means around their 10% and 90% points. Its count includes its share of the bonds, so a formally empty shell has one too.", "What a shell has below the lowest energy that is counted, as in the 2s bands of N, O and F, is left out, so its count can be short.", "Energies are from the valence-band top, and states are counted down to −12 eV. A shell may have gaps between its marks, so its centre is a mean and needn't be a level. Weight in a distant band can pull a mark far out, and the centre too.", "The shares of the highest filled and the lowest empty state are means over any states that are degenerate with them. Those within 0.3 eV can differ, since a flatter band nearby can outweigh that state.", "The rest of the states lies in shells that aren't named, such as most elements' outer s, or in no orbital, as between the atoms.", "These states are calculated without spin–orbit coupling, which would split Br 4p.", "The remaining notes are on the crystal's structure and ground state.", "In a crystal of molecules, the gap in r²SCAN+rVV10 was typically 35 to 45% narrower than by G₀W₀ in our tests."], "structure": {"cell": {"a": 9.37, "b": 6.515, "c": 11.125, "beta": 88.86}, "sites": [["C", "2a", 0.0661, 0, 0.2777], ["C", "2a", 0.0884, 0.5155, 0.7555], ["C", "2a", 0.0912, 0.2199, 0.3172], ["C", "2a", 0.0918, 0.8655, 0.3896], ["C", "2a", 0.1286, 0.7213, 0.739], ["C", "2a", 0.1309, 0.0614, 0.0568], ["C", "2a", 0.1688, 0.7118, 0.1443], ["C", "2a", 0.1671, 0.9419, 0.1698], ["C", "2a", 0.1855, 0.3734, 0.7973], ["C", "2a", 0.2273, 0.275, 0.3746], ["C", "2a", 0.241, 0.9015, 0.4383], ["C", "2a", 0.26, 0.1243, 0.4783], ["C", "2a", 0.2648, 0.7892, 0.7649], ["C", "2a", 0.3217, 0.4446, 0.8239], ["C", "2a", 0.3625, 0.6483, 0.809], ["C", "2a", 0.4079, 0.1682, 0.5259], ["H", "2a", 0.0136, 0.9085, 0.4596], ["H", "2a", 0.0285, 0.0117, 0.0219], ["H", "2a", 0.0611, 0.6505, 0.137], ["H", "2a", 0.0721, 0.7046, 0.3676], ["H", "2a", 0.1252, 0.2271, 0.0729], ["H", "2a", 0.1576, 0.2133, 0.809], ["H", "2a", 0.2219, 0.6253, 0.2145], ["H", "2a", 0.1807, 0.152, 0.5505], ["H", "2a", 0.2128, 0.0338, -0.0123], ["H", "2a", 0.2252, 0.6822, 0.0591], ["H", "2a", 0.2237, 0.4331, 0.4073], ["H", "2a", 0.2571, 0.8009, 0.5156], ["H", "2a", 0.275, 0.9862, 0.1954], ["H", "2a", 0.2953, 0.9479, 0.7516], ["H", "2a", 0.3154, 0.2646, 0.3081], ["H", "2a", 0.3235, 0.8606, 0.3711], ["H", "2a", 0.4134, 0.3226, 0.5638], ["H", "2a", 0.4369, 0.0595, 0.5962], ["H", "2a", 0.469, 0.6968, 0.8324], ["H", "2a", 0.4887, 0.1572, 0.4537], ["N", "2a", 0.0175, 0.8408, 0.6921], ["Br", "2a", 0.4595, 0.2573, 0.8841]], "relaxed_in": "r²SCAN+rVV10", "starting_structure": "a measured one from the Crystallography Open Database"}, "values": {"filled_shells": {"C 2p": {"electrons_per_atom": 2.9, "centre_eV": -4.44, "lower_mark_eV": -8.5, "upper_mark_eV": -1.4}, "H 1s": {"electrons_per_atom": 0.7, "centre_eV": -4.85, "lower_mark_eV": -9.8, "upper_mark_eV": -2.2}, "N 2p": {"electrons_per_atom": 3.6, "centre_eV": -3.17, "lower_mark_eV": -8.3, "upper_mark_eV": -0.5}, "Br 4p": {"electrons_per_atom": 5.0, "centre_eV": -2.37, "lower_mark_eV": -5.4, "upper_mark_eV": -1.0}}, "shares_within_0.3_eV_of_the_valence_band_top_percent": {"C 2p": 72, "Br 4p": 16, "N 2p": 9, "H 1s": 2, "the rest": 1}, "shares_within_0.3_eV_of_the_conduction_band_bottom_percent": {"C 2p": 79, "N 2p": 10, "H 1s": 4, "Br 4p": 1, "the rest": 6}, "shares_of_the_highest_filled_state_percent": {"C 2p": 72, "Br 4p": 17, "N 2p": 8, "H 1s": 2, "the rest": 1}, "shares_of_the_lowest_empty_state_percent": {"C 2p": 78, "N 2p": 9, "H 1s": 5, "Br 4p": 1, "the rest": 7}}, "ground_state": {"method": "r²SCAN+rVV10", "program": "our DFT code", "energy_above_hull_meV_per_atom": 151, "magnetic_order": "none"}, "notes_on_the_results": {"notes": ["The remaining notes are on the crystal's structure and ground state.", "Its volume ends 9% smaller than in the measured structure from which it began. The calculation leaves out thermal and zero-point expansion."]}, "run_times": {"this_property": ["Our DFT code, r²SCAN+rVV10 single point with density of states (76 atoms, 36 k-points, 270-point k-mesh for the density of states): 3.1 min on 16 vCPUs (AMD EPYC)."]}}